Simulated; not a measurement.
{"formula": "Zr2Ni3Ga5", "space_group": "Cmc2_1", "property": "Bader charges", "method": {"name": "r²SCAN, with Bader's analysis of the density", "program": "our DFT code", "known_error": "In our tests on over 100 crystals, our DFT code's and VASP's mean charges of an element differed by 0.01 e in the median, and by about 0.3 e at most, in perchlorates, where our DFT code's match a calculation with all the electrons."}, "notes": ["Sites are numbered by element in the order of the structure's list, and are given only where an element's atoms differ by 0.05 e or more.", "A Bader charge is not an oxidation state: in a salt it's usually smaller, and in an alloy it also counts how the atoms share the space.", "Our own script averages the atoms' charges, and gives any maximum of the density on a bond between two like atoms of a non-metal or metalloid to those atoms.", "Electrons between the atoms, as in an electride, count as an atom's unless the density has a maximum there."], "values": {"mean_charges_e": {"Zr": 1.56, "Ni": -0.86, "Ga": -0.11}, "charges_of_unlike_sites_e": {"Zr1": 1.58, "Zr2": 1.53, "Ni1": -0.88, "Ni2": -0.73, "Ni3": -0.96, "Ga1": -0.24, "Ga2": -0.02, "Ga3": -0.15, "Ga4": 0.15, "Ga5": -0.28}, "mean_basin_volumes_Å3": {"Zr": 14.2, "Ni": 14.9, "Ga": 15.3}}, "structure": {"cell": {"a": 4.009, "b": 23.438, "c": 6.364}, "sites": [["Zr", "4a", 0, 0.0206, 0], ["Zr", "4a", 0, 0.3279, 0.0275], ["Ni", "4a", 0, 0.1068, 0.7375], ["Ni", "4a", 0, 0.2759, 0.5379], ["Ni", "4a", 0, 0.4506, 0.7808], ["Ga", "4a", 0, 0.0992, 0.3531], ["Ga", "4a", 0, 0.2068, 0.829], ["Ga", "4a", 0, 0.2117, 0.2411], ["Ga", "4a", 0, 0.3786, 0.4996], ["Ga", "4a", 0, 0.4494, 0.1706]], "relaxed_in": "r²SCAN", "starting_structure": "a calculated one from the Alexandria database"}, "ground_state": {"method": "r²SCAN", "program": "our DFT code", "energy_above_hull_meV_per_atom": 19, "magnetic_order": "none"}, "run_times": {"this_property": ["Our DFT code, r²SCAN single point with Bader charges (20 atoms, 336 k-points): 65 s on 16 vCPUs (Intel Xeon)."]}}